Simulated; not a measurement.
{"film": "amorphous In–Sn–Zn oxide (In:Sn:Zn = 4:1:1)", "defect": "an oxygen vacancy", "series": "Oxygen vacancies in amorphous In–Sn–Zn oxide (In:Sn:Zn = 4:1:1), from site to site", "method": "Plane-wave PAW DFT in our DFT code, at the one k-point (¼, ¼, ¼) and at the film's own fixed lattice. r²SCAN found the structures, with the middle of a smooth cutoff at 330 eV in the searches and then at 540 eV. HSE06, DD-PBE0 and HISS are single points at those structures, at 510 eV. DD-PBE0 has 1/ε∞ = 0.248 of exact exchange, by the film's calculated ε∞, and HISS is a double range-separated hybrid. An even number of electrons was relaxed without spin, and then tested for a lower magnetic state in r²SCAN, but in the hybrids only at saddles with a narrow gap. \"HSE06, relaxed\" is no single point, but has each structure converged again in HSE06. At each charge DFT relaxed starting structures about the site, and for a full shell that stayed there a learned potential proposed more. The lowest form at the site was taken, which needn't be the lowest in the cell. Where hops were searched, it then settled, step by step, into any lower minimum that it reaches with its electrons kept, either over less than 0.2 eV or, if that minimum is no hop away, by a way no higher than its lowest hop. Values are for the settled form unless they say otherwise. A vacancy lies at that O site of the perfect film which is left over when all O are matched to those by the least movement, so it can move while trapped electrons stay on some of the same metals. An ionised one often settles at another site, and its main level then includes that move. Annealing, which wasn't done, would let an ionised one find lower sites and the glass close up further about it, and so raise its levels. Where no other start held two electrons, some moved metals or an O by 1 to 3 Å to make room for them, and how fast such a form arises is unknown. A formation energy has the Fermi level at the conduction edge, counts O from ½O₂ and H from ½H₂ at rest, and has Kumagai and Oba's correction for a charge's images. A level (q/q′) is the Fermi level at which those charges tie. Levels are counted from the same method's conduction edge in the perfect cell, with its atoms at rest, so a negative one is in the gap and a positive one in the band. That edge is at Γ, from a 2×2×2 mesh. Electrons that spread over more than a quarter of the atoms are the band's, and give no value. Atoms' shares and charges, lengths and harmonic wavenumbers are r²SCAN's. A free energy adds the ideal gas and three modes for each atom that comes or goes, and no other change in the film's vibrations or edges. To see whether the glass itself had relaxed, each full shell's form was undone, with any missing O put back in the best of up to 25 holes. A form one hop away wasn't, and may include such a gain. It's the end of one of the lowest few hops, and others may end lower. A metal counts as bonded to O and to H within 2.65 and 2.45 Å for In, 2.6 and 2.35 Å for Sn and 2.5 and 2.25 Å for Zn. A bond to O is broken or made if it passes that by 0.15 Å on both sides. Coordinates are in Å from the O, the vacant site, the H or the middle of two H.", "film's_making": "The film is modelled by 6 cubic and periodic cells of 150 atoms, with no surface and no hydrogen of their own. They're fully oxidised (In at +3, Sn at +4, Zn at +2), so no cation dopes them, and they have no carriers. A learned potential cooled each from a melt, at 30 K/ps from 1,900 to 700 K, at no pressure. Its cations began mixed at random, and cells so small can't show whether they would separate. r²SCAN relaxed the cells to zero pressure, though a cube keeps a shear stress, mostly of 1 to 2 GPa, and aged them: it put a vacancy (neutral, and +2) or a proton at each O, or a hydride beside each metal atom, relaxed, undid that and relaxed again, and kept forms that were over 0.04 eV lower with no O–O or metal–metal bond. A wider search can still find lower ones. A sputtered or ALD film isn't made so, and its structure may differ.", "known_errors": "A random sample of defects was repeated, across some tens of amorphous oxides of In or Sn with various other cations. At the same structures, 34 r²SCAN levels differed in VASP by 0.03 eV, and 70 formation energies by 0.05 (root mean squares; 2 and 4% of the gap). From each method's conduction edge, 136 levels lay on average 0.53 eV higher in r²SCAN than in the RPA with G₀W₀'s edge, and 0.38 higher in HSE06 (20 and 14% of G₀W₀'s gap). DD-PBE0's and HISS's differed from the RPA's by 2 and 4% of it (root mean squares), though their gaps are 19 and 23% wider. None of those was a one-electron level, or that of a hydroxyl's own search. The following tests are of the same methods in amorphous In–Ga–Zn oxides, and not in this film. At 34 sites r²SCAN's search was repeated with twice the effort and another seed. Of their 60 forms, 49 kept their energy within 0.05 eV. Seven came out lower, by up to 0.4 eV (about 30% of r²SCAN's gap), and four higher, by up to 0.75. Forms in five compositions were relaxed again in cells eight times as large, in r²SCAN at the lower cutoff and with no new search. Some bare vacancies then gave their electrons to the band, and fell by 0.4 to 1.5 eV (30% of r²SCAN's gap or more), so the small cell can hold forms that a film wouldn't. They were all three neutral ones whose filled level lay within 0.3 eV of the conduction edge, three of 13 from there to 0.7, and seven of nine at +1 within 0.6, but none of 13 deeper forms. With electrons kept at the defect, 39 levels moved by 0.05 eV (root mean square; 4% of that gap), and 81 formation energies by 0.06, but 20 others, in which more than five atoms move over 0.5 Å, by 0.18 (15%). Where the ionised vacancy barely stays at its site, how far it settles depends on the search. ", "lab_check": "Nothing that this method gives for defects in this film has been checked against measurements. Against six measured amorphous oxides with Sn or Mg, HSE06's gaps were on average 31% too narrow, and HISS's and DD-PBE0's 12 and 15% off (root mean squares). What follows is of the same method in oxides of In, Ga and Zn alone. We found no measured thermodynamic level or formation energy of this defect in an amorphous film, so those and their trends with composition are unchecked. In crystalline ZnO, each method makes the vacancy deep, with no stable +1 charge, as is observed. Its filled level's depth there was 32% (1.0 eV) less than its absorption peak's energy in HSE06, which misses our bar of 0.8 eV, and 9 to 11% less in DD-PBE0 and HISS. With no bar set, 53 neutral vacancies' filled levels in amorphous InGaZnO₄ were compared with the mean optical depths of states in two sorts of transistor, which were put down to vacancies only by comparison with DFT. On average HSE06's were 17 and 31% too shallow, DD-PBE0's 36 and 13% too deep, and HISS's within 15%. HSE06's gap of amorphous InGaZnO₄ is 21% under measured ones, and DD-PBE0's and HISS's are 8 to 9% over.", "cell": {"atoms": "In40 Sn10 Zn10 O90", "side_Å": 12.41, "film's_density_g/cm³": 6.72}, "site": "cell 3, site 74 (In2Sn), an O that was chosen at random, apart from its cell's others", "that_O_in_the_perfect_film": {"its_metals_(and_how_many_O_each_has)": "Sn at 2.00 Å (5 O), In at 2.16 Å (6 O), In at 2.18 Å (6 O)", "Bader_charge_e": -1.28, "electron's_potential_energy_over_the_mean_at_O_eV": 0.47, "atoms_within_3.5_Å_xyz": "O 0.00 0.00 0.00; Sn -0.62 -1.80 0.59; In 1.85 1.04 -0.37; In -1.03 -0.06 -1.92; O 0.92 0.78 -2.36; O -2.24 -1.48 -0.65; O 0.44 -1.67 2.27; O 2.61 -1.08 0.52; O -2.33 -0.19 1.77; In 0.82 0.33 2.87; O -2.59 1.36 -1.02; O 2.06 1.64 1.73; O 0.53 -3.15 -0.45; O -0.53 3.37 -0.17"}, "cell's_gap_eV": {"r²SCAN": 0.91, "HSE06": 1.93, "DD-PBE0": 2.6, "HISS": 2.84, "HSE06, relaxed": 2.03}, "calculated_static_permittivity_in_the_correction": 15.4, "charges": [{"charge": "+2", "starting_structures": "27, of which 2 went to another place or bonding", "film's_change": {"furthest_move": "O by 1.47 Å", "move_over_0.5_Å": "7 O, 1 Sn and 1 In", "bonds_broken": "8 In–O and 2 Zn–O", "bonds_made": "6 In–O, 2 Sn–O and 1 Zn–O"}, "atoms_within_3.5_Å_xyz": "In -1.12 -0.26 -1.94; O -1.56 -1.62 -0.46; O 0.75 0.69 -2.06; O 1.76 -1.47 0.48; In 1.85 1.50 -0.42; Sn -0.12 -2.37 0.78; O -0.54 -1.27 2.36; O 1.83 1.39 1.66; In 0.60 0.31 2.95; O -2.55 0.17 1.65; O -2.56 1.30 -1.05; O -0.53 3.31 -0.18", "formation_energy_eV": {"r²SCAN": 1.46, "HSE06": 1.42, "DD-PBE0": 2.02, "HISS": 2.48, "HSE06, relaxed": 1.54}, "of_which_the_images'_correction_in_r²SCAN_eV": 0.3, "a_lower_form_one_hop_away": {"hop": "the vacancy moves", "barrier_in_r²SCAN_eV": 0.5, "formation_energy_eV": {"r²SCAN": 1.21, "HSE06": 1.18, "DD-PBE0": 1.78, "HISS": 2.13, "HSE06, relaxed": 1.31}}}, {"charge": "+1", "starting_structures": "3, of which 3 gave electrons to the conduction band", "no_form": "r²SCAN found none here, and the hybrids weren't tried."}, {"charge": "0", "starting_structures": "35, of which 5 gave electrons to the conduction band", "trapped_electrons": {"of_the_highest_filled_level": "Sn with 4 O has 23% (and gains 0.84 e)"}, "film's_change": {"furthest_move": "O by 0.34 Å"}, "atoms_within_3.5_Å_xyz": "Sn -0.49 -1.84 0.44; In -1.11 -0.19 -1.91; O 0.84 0.69 -2.06; In 2.03 1.25 -0.39; O 2.55 -1.02 0.45; O 0.47 -1.63 2.23; O -2.31 -0.10 1.73; O -2.44 -1.44 -0.73; O -2.54 1.37 -0.98; In 0.79 0.33 2.93; O 1.91 1.69 1.69; O -0.51 3.35 -0.16", "trapped_electrons'_Kohn–Sham_level_eV": {"r²SCAN": 0.08, "HSE06": -0.31, "DD-PBE0": -0.92, "HISS": -0.69, "HSE06, relaxed": -0.7}, "formation_energy_eV": {"r²SCAN": 2.85, "HSE06": 2.69, "DD-PBE0": 2.71, "HISS": 3.22, "HSE06, relaxed": 2.66}}], "level_(+2/0)_from_the_conduction_edge_eV": {"r²SCAN": 0.69, "HSE06": 0.63, "DD-PBE0": 0.34, "HISS": 0.37, "HSE06, relaxed": 0.56}, "that_level_with_the_lower_forms_one_hop_away_eV": {"r²SCAN": 0.82, "HSE06": 0.76, "DD-PBE0": 0.47, "HISS": 0.54, "HSE06, relaxed": 0.67}, "stable_charge_at_the_conduction_edge,_before_any_hop": {"r²SCAN": "+2", "HSE06": "+2", "DD-PBE0": "+2", "HISS": "+2", "HSE06, relaxed": "+2"}, "those_methods_agree_on_it": true, "notes": ["At charge +2, the film doesn't go back once the defect is undone, but in r²SCAN stays 0.15 eV over where it began.", "At charge 0, in r²SCAN, the highest filled level lies over the conduction edge or within 0.3 eV of it, so in a larger cell the band may take its electrons.", "At charge 0, r²SCAN's search found a way under 0.2 eV high on which it gives electrons to the conduction band."], "note_on_the_runs": "A run of rough relaxations has up to four, with the time of all and the steps of the longest.", "run_times": ["rough r²SCAN relaxations of a search, in our DFT code, 35 runs (149 to 150 atoms): 127 to 2,311 s each on 4 vCPUs (AMD EPYC, Intel Xeon).", "relaxations with a learned potential, and not DFT, 2 runs (149 atoms): 6 to 9 s each on one shared H100.", "r²SCAN relaxation and single point, in our DFT code, 4 runs (149 to 150 atoms): 158 to 462 s each on 8 vCPUs (AMD EPYC, Intel Xeon).", "single points in HSE06, DD-PBE0, HISS, with the search for lower states, in our DFT code, 3 runs (149 to 150 atoms): 41 to 49 s each on one H100.", "HSE06 relaxation and single point, in our DFT code, 3 runs (149 to 150 atoms): 23 to 26 s each on one H100.", "the molecule O₂ in each method, in our DFT code (2 atoms): 44 s on one H200.", "r²SCAN force constants by finite differences, in our DFT code (150 atoms): 266 s on 8 vCPUs (Intel Xeon).", "single points in r²SCAN, HSE06, DD-PBE0, HISS, with the search for lower states, in our DFT code (150 atoms): 98 s on one H100.", "single points in HSE06, with the search for lower states, in our DFT code (150 atoms): 40 s on one H100."]}